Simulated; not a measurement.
{"material": "amorphous Hf₀.₇Ti₀.₃O₂ on 4H-SiC", "family": "amorphous insulators on GaN and silicon carbide", "design": {"channel": "4H-SiC", "host": "Hf", "guest": "Ti", "share": 0.3, "nitrogen": 0}, "what": "one periodic stack of amorphous Hf₀.₇Ti₀.₃O₂ and 4H-SiC(0001), with two interfaces", "formula": "Hf21Ti9C120H24O72Si120", "method": "Quenched from the melt with the learned potential PET-MAD, and partly relaxed in r²SCAN with the channel's inner planes held. The barriers use this stack's line-up, HSE06 edges for the channel, and dielectric-dependent PBE0 edges for the vibrating glass. The channel is two mirrored halves, whose backs are capped with hydrogen and face each other across a gap.", "check_against_measurements": {"summary": "Barriers for holes were compared with 18 photoemission values from three groups, mostly of simple oxides on GaN. A change of insulator within one group's values was 0.63 eV off, against 1.03 eV for predicting no change, but among the metal oxides alone it was hardly better than predicting no change. Barriers for electrons failed the same check (1.6 eV off, no better than no change), and oxynitrides, the interface's own dipole and the other properties are unchecked.", "properties": {"barrier for holes": {"bar": "missed, with an error in a change of 0.63 eV, where 0.5 was allowed and predicting no change gives 1.03", "least_change_taken_as_resolved": "0.65 eV"}}, "failed": {"barrier for electrons": "an error in a change of 1.63 eV, against a bar of 0.50 and 1.60 for predicting no change"}}, "caveats": ["The hybrid's gaps of these glasses can miss those of real films by about 2 eV either way. Silica's is 9.9 eV against a measured 8.9 (Afanas'ev and Stesmans, 2000), and MgO's barriers on GaN are 2.3 eV for holes and 0.1 for electrons, against a measured 1.2 and 2.8 (Supardan and colleagues, 2019)."], "caution": "Some of these results are doubtful; see the notes after them.", "against_photoemission": "This very pair wasn't compared. In the check's HfO₂ on 4H-SiC, the insulator's conduction edge over the channel's valence edge is 0.23 eV above one group's measured value, and the barrier for holes is 0.57 eV above one group's measured value. This design may miss by another amount.", "quench_ps": 13.8, "barriers_ev": {"electrons": 0.269, "holes": 1.883}, "r2scan_gap_at_one_k_point_ev": 1.435, "largest_force_left_ev_angstrom": 0.07, "structure_from_learned_potential": {"lattice_angstrom": [[9.228, 5.328, 0.0], [-9.228, 5.328, 0.0], [0.0, 0.0, 42.939]], "sites_fractional": [["Si", 0.9987, 0.5063, 0.6384], ["Si", 0.1646, 0.8368, 0.6382], ["Si", 0.9962, 0.0095, 0.6387], ["Si", 0.1669, 0.3417, 0.6391], ["Si", 0.3334, 0.6703, 0.6391], ["Si", 0.3278, 0.1712, 0.639], ["Si", 0.5037, 0.5033, 0.6374], ["Si", 0.6685, 0.8364, 0.6381], ["Si", 0.4972, 0.002, 0.6362], ["Si", 0.6661, 0.3367, 0.6368], ["Si", 0.8338, 0.6698, 0.6375], ["Si", 0.8239, 0.1674, 0.6402], ["C", 0.1673, 0.6702, 0.6239], ["C", 0.3296, 0.0036, 0.6239], ["C", 0.1637, 0.1731, 0.6236], ["C", 0.3352, 0.505, 0.6245], ["C", 0.499, 0.8342, 0.6238], ["C", 0.498, 0.3343, 0.6235], ["C", 0.6681, 0.6699, 0.6231], ["C", 0.8306, 0.0056, 0.6234], ["C", 0.6639, 0.1697, 0.6229], ["C", 0.8329, 0.5032, 0.6228], ["C", 0.999, 0.84, 0.6246], ["C", 0.9959, 0.3359, 0.6258], ["Si", 0.167, 0.6672, 0.5797], ["Si", 0.3323, 0.0007, 0.5797], ["Si", 0.1659, 0.1678, 0.5798], ["Si", 0.3336, 0.5009, 0.5799], ["Si", 0.4996, 0.8329, 0.5796], ["Si", 0.4994, 0.3331, 0.5795], ["Si", 0.6671, 0.6672, 0.5794], ["Si", 0.833, 0.0014, 0.5797], ["Si", 0.6666, 0.1672, 0.5793], ["Si", 0.8334, 0.5004, 0.5792], ["Si", 0.9998, 0.8348, 0.5799], ["Si", 0.9989, 0.3331, 0.5805], ["C", 0.1667, 0.5, 0.565], ["C", 0.3333, 0.8333, 0.565], ["C", 0.1667, 1.0, 0.565], ["C", 0.3333, 0.3333, 0.565], ["C", 0.5, 0.6667, 0.565], ["C", 0.5, 0.1667, 0.565], ["C", 0.6667, 0.5, 0.565], ["C", 0.8333, 0.8333, 0.565], ["C", 0.6667, 1.0, 0.565], ["C", 0.8333, 0.3333, 0.565], ["C", 0.0, 0.6667, 0.565], ["C", 0.0, 0.1667, 0.565], ["Si", 0.1667, 0.5, 0.5209], ["Si", 0.3333, 0.8333, 0.5209], ["Si", 0.1667, 1.0, 0.5209], ["Si", 0.3333, 0.3333, 0.5209], ["Si", 0.5, 0.6667, 0.5209], ["Si", 0.5, 0.1667, 0.5209], ["Si", 0.6667, 0.5, 0.5209], ["Si", 0.8333, 0.8333, 0.5209], ["Si", 0.6667, 1.0, 0.5209], ["Si", 0.8333, 0.3333, 0.5209], ["Si", 0.0, 0.6667, 0.5209], ["Si", 0.0, 0.1667, 0.5209], ["C", 0.1667, 0.6667, 0.5063], ["C", 0.3333, 0.0, 0.5063], ["C", 0.1667, 0.1667, 0.5063], ["C", 0.3333, 0.5, 0.5063], ["C", 0.5, 0.8333, 0.5063], ["C", 0.5, 0.3333, 0.5063], ["C", 0.6667, 0.6667, 0.5063], ["C", 0.8333, 0.0, 0.5063], ["C", 0.6667, 0.1667, 0.5063], ["C", 0.8333, 0.5, 0.5063], ["C", 0.0, 0.8333, 0.5063], ["C", 0.0, 0.3333, 0.5063], ["Si", 0.1667, 0.6667, 0.4623], ["Si", 0.3333, 0.0, 0.4623], ["Si", 0.1667, 0.1667, 0.4623], ["Si", 0.3333, 0.5, 0.4623], ["Si", 0.5, 0.8333, 0.4623], ["Si", 0.5, 0.3333, 0.4623], ["Si", 0.6667, 0.6667, 0.4623], ["Si", 0.8333, 0.0, 0.4623], ["Si", 0.6667, 0.1667, 0.4623], ["Si", 0.8333, 0.5, 0.4623], ["Si", 0.0, 0.8333, 0.4623], ["Si", 0.0, 0.3333, 0.4623], ["C", 1.0, 0.5, 0.4478], ["C", 0.1667, 0.8333, 0.4478], ["C", 0.0, 0.0, 0.4478], ["C", 0.1667, 0.3333, 0.4478], ["C", 0.3333, 0.6667, 0.4478], ["C", 0.3333, 0.1667, 0.4478], ["C", 0.5, 0.5, 0.4478], ["C", 0.6667, 0.8333, 0.4478], ["C", 0.5, 1.0, 0.4478], ["C", 0.6667, 0.3333, 0.4478], ["C", 0.8333, 0.6667, 0.4478], ["C", 0.8333, 0.1667, 0.4478], ["Si", 1.0, 0.5, 0.4037], ["Si", 0.1667, 0.8333, 0.4037], ["Si", 0.0, 0.0, 0.4037], ["Si", 0.1667, 0.3333, 0.4037], ["Si", 0.3333, 0.6667, 0.4037], ["Si", 0.3333, 0.1667, 0.4037], ["Si", 0.5, 0.5, 0.4037], ["Si", 0.6667, 0.8333, 0.4037], ["Si", 0.5, 1.0, 0.4037], ["Si", 0.6667, 0.3333, 0.4037], ["Si", 0.8333, 0.6667, 0.4037], ["Si", 0.8333, 0.1667, 0.4037], ["C", 0.1667, 0.6667, 0.389], ["C", 0.3333, 0.0, 0.389], ["C", 0.1667, 0.1667, 0.389], ["C", 0.3333, 0.5, 0.389], ["C", 0.5, 0.8333, 0.389], ["C", 0.5, 0.3333, 0.389], ["C", 0.6667, 0.6667, 0.389], ["C", 0.8333, 0.0, 0.389], ["C", 0.6667, 0.1667, 0.389], ["C", 0.8333, 0.5, 0.389], ["C", 0.0, 0.8333, 0.389], ["C", 0.0, 0.3333, 0.389], ["H", 0.1667, 0.6667, 0.3641], ["H", 0.3333, 0.0, 0.3641], ["H", 0.1667, 0.1667, 0.3641], ["H", 0.3333, 0.5, 0.3641], ["H", 0.5, 0.8333, 0.3641], ["H", 0.5, 0.3333, 0.3641], ["H", 0.6667, 0.6667, 0.3641], ["H", 0.8333, 0.0, 0.3641], ["H", 0.6667, 0.1667, 0.3641], ["H", 0.8333, 0.5, 0.3641], ["H", 0.0, 0.8333, 0.3641], ["H", 0.0, 0.3333, 0.3641], ["Si", 0.9993, 0.5008, 0.0015], ["Si", 0.1676, 0.8322, 0.9998], ["Si", 0.0021, 0.9987, 0.9995], ["Si", 0.1645, 0.3334, 0.9999], ["Si", 0.3307, 0.6656, 0.9981], ["Si", 0.3348, 0.1706, 0.9982], ["Si", 0.5045, 0.5024, 0.9987], ["Si", 0.6621, 0.8345, 0.0002], ["Si", 0.5037, 0.0006, 0.9972], ["Si", 0.6623, 0.3297, 0.0011], ["Si", 0.8354, 0.6716, 0.9998], ["Si", 0.8322, 0.1645, 0.0014], ["C", 0.1667, 0.6667, 0.0148], ["C", 0.3356, 0.0021, 0.0122], ["C", 0.167, 0.1668, 0.0142], ["C", 0.3351, 0.5008, 0.0131], ["C", 0.496, 0.8328, 0.0141], ["C", 0.4988, 0.3346, 0.0146], ["C", 0.6678, 0.6694, 0.0143], ["C", 0.8339, 0.998, 0.0143], ["C", 0.6653, 0.165, 0.0153], ["C", 0.831, 0.5012, 0.0141], ["C", 0.0021, 0.8335, 0.0148], ["C", 0.999, 0.3338, 0.0153], ["Si", 0.1671, 0.6669, 0.0587], ["Si", 0.3341, 0.0006, 0.0575], ["Si", 0.1669, 0.1666, 0.0582], ["Si", 0.334, 0.5004, 0.0578], ["Si", 0.4989, 0.8333, 0.0581], ["Si", 0.4992, 0.3334, 0.0585], ["Si", 0.6668, 0.6671, 0.0584], ["Si", 0.8336, 0.9995, 0.0585], ["Si", 0.6658, 0.1658, 0.0587], ["Si", 0.8328, 0.5004, 0.0585], ["Si", 0.0004, 0.8334, 0.0587], ["Si", 0.9999, 0.3334, 0.0589], ["C", 0.1667, 0.5, 0.0732], ["C", 0.3333, 0.8333, 0.0732], ["C", 0.1667, 1.0, 0.0732], ["C", 0.3333, 0.3333, 0.0732], ["C", 0.5, 0.6667, 0.0732], ["C", 0.5, 0.1667, 0.0732], ["C", 0.6667, 0.5, 0.0732], ["C", 0.8333, 0.8333, 0.0732], ["C", 0.6667, 1.0, 0.0732], ["C", 0.8333, 0.3333, 0.0732], ["C", 0.0, 0.6667, 0.0732], ["C", 0.0, 0.1667, 0.0732], ["Si", 0.1667, 0.5, 0.1173], ["Si", 0.3333, 0.8333, 0.1173], ["Si", 0.1667, 1.0, 0.1173], ["Si", 0.3333, 0.3333, 0.1173], ["Si", 0.5, 0.6667, 0.1173], ["Si", 0.5, 0.1667, 0.1173], ["Si", 0.6667, 0.5, 0.1173], ["Si", 0.8333, 0.8333, 0.1173], ["Si", 0.6667, 1.0, 0.1173], ["Si", 0.8333, 0.3333, 0.1173], ["Si", 0.0, 0.6667, 0.1173], ["Si", 0.0, 0.1667, 0.1173], ["C", 0.1667, 0.6667, 0.132], ["C", 0.3333, 0.0, 0.132], ["C", 0.1667, 0.1667, 0.132], ["C", 0.3333, 0.5, 0.132], ["C", 0.5, 0.8333, 0.132], ["C", 0.5, 0.3333, 0.132], ["C", 0.6667, 0.6667, 0.132], ["C", 0.8333, 0.0, 0.132], ["C", 0.6667, 0.1667, 0.132], ["C", 0.8333, 0.5, 0.132], ["C", 0.0, 0.8333, 0.132], ["C", 0.0, 0.3333, 0.132], ["Si", 0.1667, 0.6667, 0.1759], ["Si", 0.3333, 0.0, 0.1759], ["Si", 0.1667, 0.1667, 0.1759], ["Si", 0.3333, 0.5, 0.1759], ["Si", 0.5, 0.8333, 0.1759], ["Si", 0.5, 0.3333, 0.1759], ["Si", 0.6667, 0.6667, 0.1759], ["Si", 0.8333, 0.0, 0.1759], ["Si", 0.6667, 0.1667, 0.1759], ["Si", 0.8333, 0.5, 0.1759], ["Si", 0.0, 0.8333, 0.1759], ["Si", 0.0, 0.3333, 0.1759], ["C", 1.0, 0.5, 0.1905], ["C", 0.1667, 0.8333, 0.1905], ["C", 0.0, 0.0, 0.1905], ["C", 0.1667, 0.3333, 0.1905], ["C", 0.3333, 0.6667, 0.1905], ["C", 0.3333, 0.1667, 0.1905], ["C", 0.5, 0.5, 0.1905], ["C", 0.6667, 0.8333, 0.1905], ["C", 0.5, 1.0, 0.1905], ["C", 0.6667, 0.3333, 0.1905], ["C", 0.8333, 0.6667, 0.1905], ["C", 0.8333, 0.1667, 0.1905], ["Si", 1.0, 0.5, 0.2346], ["Si", 0.1667, 0.8333, 0.2346], ["Si", 0.0, 0.0, 0.2346], ["Si", 0.1667, 0.3333, 0.2346], ["Si", 0.3333, 0.6667, 0.2346], ["Si", 0.3333, 0.1667, 0.2346], ["Si", 0.5, 0.5, 0.2346], ["Si", 0.6667, 0.8333, 0.2346], ["Si", 0.5, 1.0, 0.2346], ["Si", 0.6667, 0.3333, 0.2346], ["Si", 0.8333, 0.6667, 0.2346], ["Si", 0.8333, 0.1667, 0.2346], ["C", 0.1667, 0.6667, 0.2492], ["C", 0.3333, 0.0, 0.2492], ["C", 0.1667, 0.1667, 0.2492], ["C", 0.3333, 0.5, 0.2492], ["C", 0.5, 0.8333, 0.2492], ["C", 0.5, 0.3333, 0.2492], ["C", 0.6667, 0.6667, 0.2492], ["C", 0.8333, 0.0, 0.2492], ["C", 0.6667, 0.1667, 0.2492], ["C", 0.8333, 0.5, 0.2492], ["C", 0.0, 0.8333, 0.2492], ["C", 0.0, 0.3333, 0.2492], ["H", 0.1667, 0.6667, 0.2742], ["H", 0.3333, 0.0, 0.2742], ["H", 0.1667, 0.1667, 0.2742], ["H", 0.3333, 0.5, 0.2742], ["H", 0.5, 0.8333, 0.2742], ["H", 0.5, 0.3333, 0.2742], ["H", 0.6667, 0.6667, 0.2742], ["H", 0.8333, 0.0, 0.2742], ["H", 0.6667, 0.1667, 0.2742], ["H", 0.8333, 0.5, 0.2742], ["H", 0.0, 0.8333, 0.2742], ["H", 0.0, 0.3333, 0.2742], ["Ti", 0.0204, 0.6733, 0.7024], ["O", 0.9717, 0.1753, 0.7284], ["Hf", 0.2103, 0.3105, 0.8129], ["O", 0.8631, 0.7589, 0.9021], ["O", 0.0252, 0.1586, 0.7903], ["O", 0.7251, 0.8842, 0.9075], ["Hf", 0.1145, 0.83, 0.8316], ["O", 0.3116, 0.6574, 0.9604], ["O", 0.6714, 0.3419, 0.6755], ["O", 0.306, 0.2122, 0.8357], ["Hf", 0.3932, 0.847, 0.7112], ["Ti", 0.0326, 0.8262, 0.9326], ["O", 0.0445, 0.6871, 0.9081], ["O", 0.8237, 0.16, 0.9637], ["Hf", 0.9343, 0.2715, 0.871], ["Hf", 0.6157, 0.1733, 0.7085], ["O", 0.1539, 0.8227, 0.6767], ["O", 0.0103, 0.4056, 0.9096], ["O", 0.8238, 0.8665, 0.7407], ["Ti", 0.773, 0.6934, 0.7562], ["O", 0.6031, 0.5914, 0.7338], ["Hf", 0.7993, 0.4316, 0.8145], ["O", 0.8457, 0.3931, 0.8583], ["Hf", 0.2698, 0.0033, 0.7588], ["O", 0.9937, 0.4969, 0.9631], ["O", 0.4937, 0.999, 0.6738], ["Hf", 0.9187, 0.9634, 0.8836], ["O", 0.7483, 0.1585, 0.9057], ["O", 0.1598, 0.4418, 0.7844], ["O", 0.1085, 0.9847, 0.9071], ["Ti", 0.6239, 0.9803, 0.9247], ["O", 0.8607, 0.6176, 0.7302], ["O", 0.1523, 0.325, 0.9623], ["O", 0.4153, 0.4703, 0.796], ["O", 0.5914, 0.2228, 0.8189], ["O", 0.1327, 0.0249, 0.7326], ["O", 0.0854, 0.4757, 0.7301], ["O", 0.4934, 0.2186, 0.887], ["O", 0.3055, 0.3788, 0.7308], ["O", 0.6464, 0.8303, 0.9621], ["Ti", 0.2553, 0.5095, 0.7137], ["O", 0.3218, 0.9518, 0.8506], ["O", 0.3313, 0.6719, 0.6787], ["O", 0.8387, 0.6562, 0.6759], ["O", 0.1775, 0.3623, 0.6774], ["O", 0.7913, 0.1545, 0.6783], ["Hf", 0.5152, 0.3455, 0.9248], ["O", 0.8434, 0.0594, 0.8514], ["O", 0.9621, 0.5198, 0.7804], ["O", 0.0103, 0.1612, 0.9009], ["O", 0.4392, 0.9923, 0.7806], ["O", 0.2678, 0.6356, 0.8874], ["O", 0.0011, 0.5302, 0.6766], ["Hf", 0.9624, 0.3056, 0.7634], ["Ti", 0.6644, 0.5088, 0.7015], ["O", 0.2366, 0.7145, 0.8191], ["O", 0.5332, 0.5137, 0.9605], ["O", 0.6538, 0.3176, 0.9632], ["Hf", 0.8597, 0.9844, 0.81], ["O", 0.4952, 0.9099, 0.8947], ["O", 0.6059, 0.9643, 0.7228], ["Hf", 0.1653, 0.1881, 0.9325], ["O", 0.5711, 0.3405, 0.7268], ["Hf", 0.5909, 0.6, 0.8205], ["Ti", 0.4341, 0.1593, 0.8489], ["O", 0.1835, 0.7709, 0.7343], ["O", 0.9889, 0.0331, 0.6769], ["O", 0.6849, 0.9802, 0.7939], ["O", 0.6652, 0.4961, 0.7833], ["O", 0.7439, 0.4188, 0.9134], ["Hf", 0.3865, 0.7808, 0.858], ["O", 0.5205, 0.0008, 0.9592], ["O", 0.1145, 0.3455, 0.8467], ["O", 0.3545, 0.6718, 0.7396], ["O", 0.3309, 0.3234, 0.9098], ["O", 0.8445, 0.6955, 0.9606], ["O", 0.3584, 0.2162, 0.7718], ["O", 0.0174, 0.9928, 0.9613], ["Hf", 0.1614, 0.6013, 0.9265], ["O", 0.3414, 0.1908, 0.9599], ["O", 0.1575, 0.8182, 0.9613], ["O", 0.7629, 0.7645, 0.7984], ["Hf", 0.8297, 0.3206, 0.9379], ["O", 0.5287, 0.5055, 0.6753], ["O", 0.4089, 0.0431, 0.7226], ["Hf", 0.7988, 0.9896, 0.7082], ["Hf", 0.6859, 0.7012, 0.933], ["O", 0.666, 0.4955, 0.8448], ["O", 0.7329, 0.2209, 0.7486], ["Hf", 0.1749, 0.6371, 0.7753], ["O", 0.9409, 0.6421, 0.8388], ["O", 0.6084, 0.5445, 0.9017], ["O", 0.1175, 0.8532, 0.7874], ["O", 0.3077, 0.1769, 0.6763], ["O", 0.837, 0.2643, 0.8028], ["O", 0.9879, 0.9269, 0.8413], ["Hf", 0.8119, 0.5608, 0.8804], ["Hf", 0.1613, 0.1814, 0.7064], ["O", 0.5214, 0.7171, 0.8421], ["Ti", 0.6296, 0.1114, 0.7872], ["Ti", 0.4783, 0.3953, 0.7592], ["O", 0.6844, 0.84, 0.6754]]}, "structure_after_r2scan": {"lattice_angstrom": [[9.228, 5.328, 0.0], [-9.228, 5.328, 0.0], [0.0, 0.0, 42.939]], "sites_fractional": [["Si", 0.9995, 0.5046, 0.6388], ["Si", 0.164, 0.8347, 0.6381], ["Si", 0.9967, 0.0059, 0.6385], ["Si", 0.1674, 0.3383, 0.6393], ["Si", 0.334, 0.6681, 0.6391], ["Si", 0.329, 0.1681, 0.6389], ["Si", 0.5034, 0.5004, 0.6376], ["Si", 0.6682, 0.8335, 0.638], ["Si", 0.4978, 0.999, 0.6367], ["Si", 0.6664, 0.3339, 0.6368], ["Si", 0.8324, 0.6665, 0.6375], ["Si", 0.8251, 0.1652, 0.6403], ["C", 0.1675, 0.6685, 0.624], ["C", 0.3305, 0.001, 0.624], ["C", 0.1643, 0.1703, 0.6238], ["C", 0.3351, 0.5024, 0.6246], ["C", 0.4994, 0.8322, 0.6237], ["C", 0.4984, 0.3322, 0.6235], ["C", 0.6671, 0.6672, 0.6231], ["C", 0.8311, 0.0032, 0.6236], ["C", 0.6642, 0.1672, 0.6232], ["C", 0.8334, 0.5009, 0.623], ["C", 0.9981, 0.8369, 0.6245], ["C", 0.9969, 0.3343, 0.6261], ["Si", 0.167, 0.6669, 0.5798], ["Si", 0.3325, 0.0001, 0.5798], ["Si", 0.166, 0.1674, 0.5799], ["Si", 0.3338, 0.5005, 0.58], ["Si", 0.4997, 0.8325, 0.5797], ["Si", 0.4994, 0.3327, 0.5796], ["Si", 0.6668, 0.6667, 0.5794], ["Si", 0.833, 0.001, 0.5798], ["Si", 0.6666, 0.1667, 0.5794], ["Si", 0.8335, 0.5, 0.5794], ["Si", 0.9995, 0.8342, 0.5799], ["Si", 0.9989, 0.3329, 0.5806], ["C", 0.1667, 0.5, 0.565], ["C", 0.3333, 0.8333, 0.565], ["C", 0.1667, 1.0, 0.565], ["C", 0.3333, 0.3333, 0.565], ["C", 0.5, 0.6667, 0.565], ["C", 0.5, 0.1667, 0.565], ["C", 0.6667, 0.5, 0.565], ["C", 0.8333, 0.8333, 0.565], ["C", 0.6667, 1.0, 0.565], ["C", 0.8333, 0.3333, 0.565], ["C", 0.0, 0.6667, 0.565], ["C", 0.0, 0.1667, 0.565], ["Si", 0.1667, 0.5, 0.5209], ["Si", 0.3333, 0.8333, 0.5209], ["Si", 0.1667, 1.0, 0.5209], ["Si", 0.3333, 0.3333, 0.5209], ["Si", 0.5, 0.6667, 0.5209], ["Si", 0.5, 0.1667, 0.5209], ["Si", 0.6667, 0.5, 0.5209], ["Si", 0.8333, 0.8333, 0.5209], ["Si", 0.6667, 1.0, 0.5209], ["Si", 0.8333, 0.3333, 0.5209], ["Si", 0.0, 0.6667, 0.5209], ["Si", 0.0, 0.1667, 0.5209], ["C", 0.1667, 0.6667, 0.5063], ["C", 0.3333, 0.0, 0.5063], ["C", 0.1667, 0.1667, 0.5063], ["C", 0.3333, 0.5, 0.5063], ["C", 0.5, 0.8333, 0.5063], ["C", 0.5, 0.3333, 0.5063], ["C", 0.6667, 0.6667, 0.5063], ["C", 0.8333, 0.0, 0.5063], ["C", 0.6667, 0.1667, 0.5063], ["C", 0.8333, 0.5, 0.5063], ["C", 0.0, 0.8333, 0.5063], ["C", 0.0, 0.3333, 0.5063], ["Si", 0.1667, 0.6667, 0.4623], ["Si", 0.3333, 0.0, 0.4623], ["Si", 0.1667, 0.1667, 0.4623], ["Si", 0.3333, 0.5, 0.4623], ["Si", 0.5, 0.8333, 0.4623], ["Si", 0.5, 0.3333, 0.4623], ["Si", 0.6667, 0.6667, 0.4623], ["Si", 0.8333, 0.0, 0.4623], ["Si", 0.6667, 0.1667, 0.4623], ["Si", 0.8333, 0.5, 0.4623], ["Si", 0.0, 0.8333, 0.4623], ["Si", 0.0, 0.3333, 0.4623], ["C", 1.0, 0.5, 0.4478], ["C", 0.1667, 0.8333, 0.4478], ["C", 0.0, 0.0, 0.4478], ["C", 0.1667, 0.3333, 0.4478], ["C", 0.3333, 0.6667, 0.4478], ["C", 0.3333, 0.1667, 0.4478], ["C", 0.5, 0.5, 0.4478], ["C", 0.6667, 0.8333, 0.4478], ["C", 0.5, 1.0, 0.4478], ["C", 0.6667, 0.3333, 0.4478], ["C", 0.8333, 0.6667, 0.4478], ["C", 0.8333, 0.1667, 0.4478], ["Si", 1.0, 0.5, 0.4037], ["Si", 0.1667, 0.8333, 0.4037], ["Si", 0.0, 0.0, 0.4037], ["Si", 0.1667, 0.3333, 0.4037], ["Si", 0.3333, 0.6667, 0.4037], ["Si", 0.3333, 0.1667, 0.4037], ["Si", 0.5, 0.5, 0.4037], ["Si", 0.6667, 0.8333, 0.4037], ["Si", 0.5, 1.0, 0.4037], ["Si", 0.6667, 0.3333, 0.4037], ["Si", 0.8333, 0.6667, 0.4037], ["Si", 0.8333, 0.1667, 0.4037], ["C", 0.1667, 0.6667, 0.389], ["C", 0.3333, 0.0, 0.389], ["C", 0.1667, 0.1667, 0.389], ["C", 0.3333, 0.5, 0.389], ["C", 0.5, 0.8333, 0.389], ["C", 0.5, 0.3333, 0.389], ["C", 0.6667, 0.6667, 0.389], ["C", 0.8333, 0.0, 0.389], ["C", 0.6667, 0.1667, 0.389], ["C", 0.8333, 0.5, 0.389], ["C", 0.0, 0.8333, 0.389], ["C", 0.0, 0.3333, 0.389], ["H", 0.1667, 0.6667, 0.3641], ["H", 0.3333, 0.0, 0.3641], ["H", 0.1667, 0.1667, 0.3641], ["H", 0.3333, 0.5, 0.3641], ["H", 0.5, 0.8333, 0.3641], ["H", 0.5, 0.3333, 0.3641], ["H", 0.6667, 0.6667, 0.3641], ["H", 0.8333, 0.0, 0.3641], ["H", 0.6667, 0.1667, 0.3641], ["H", 0.8333, 0.5, 0.3641], ["H", 0.0, 0.8333, 0.3641], ["H", 0.0, 0.3333, 0.3641], ["Si", 0.0, 0.4978, 0.0013], ["Si", 0.1692, 0.8306, 0.0006], ["Si", 0.0034, 0.9965, 0.9997], ["Si", 0.1659, 0.3311, 0.9998], ["Si", 0.3313, 0.6629, 0.9983], ["Si", 0.3365, 0.1684, 0.9987], ["Si", 0.5057, 0.5001, 0.9988], ["Si", 0.6628, 0.8318, 0.0003], ["Si", 0.5053, 0.9985, 0.9974], ["Si", 0.6643, 0.328, 0.0011], ["Si", 0.837, 0.6693, 0.0004], ["Si", 0.8334, 0.1619, 0.0017], ["C", 0.1672, 0.6642, 0.0148], ["C", 0.3372, 0.0004, 0.0124], ["C", 0.1682, 0.1652, 0.0142], ["C", 0.3362, 0.4986, 0.013], ["C", 0.497, 0.8305, 0.0141], ["C", 0.5006, 0.3328, 0.0146], ["C", 0.6689, 0.6674, 0.0143], ["C", 0.8346, 0.9955, 0.0143], ["C", 0.6669, 0.1635, 0.0153], ["C", 0.8325, 0.4993, 0.0141], ["C", 0.0033, 0.8318, 0.0151], ["C", 0.0005, 0.3316, 0.0152], ["Si", 0.167, 0.6662, 0.0586], ["Si", 0.3345, 0.0003, 0.0577], ["Si", 0.167, 0.1663, 0.0582], ["Si", 0.3342, 0.4999, 0.0578], ["Si", 0.4989, 0.8329, 0.0581], ["Si", 0.4995, 0.3332, 0.0585], ["Si", 0.6669, 0.6667, 0.0584], ["Si", 0.8336, 0.9989, 0.0585], ["Si", 0.666, 0.1655, 0.0587], ["Si", 0.833, 0.5001, 0.0585], ["Si", 0.0005, 0.8331, 0.0588], ["Si", 0.0002, 0.333, 0.0588], ["C", 0.1667, 0.5, 0.0732], ["C", 0.3333, 0.8333, 0.0732], ["C", 0.1667, 1.0, 0.0732], ["C", 0.3333, 0.3333, 0.0732], ["C", 0.5, 0.6667, 0.0732], ["C", 0.5, 0.1667, 0.0732], ["C", 0.6667, 0.5, 0.0732], ["C", 0.8333, 0.8333, 0.0732], ["C", 0.6667, 1.0, 0.0732], ["C", 0.8333, 0.3333, 0.0732], ["C", 0.0, 0.6667, 0.0732], ["C", 0.0, 0.1667, 0.0732], ["Si", 0.1667, 0.5, 0.1173], ["Si", 0.3333, 0.8333, 0.1173], ["Si", 0.1667, 1.0, 0.1173], ["Si", 0.3333, 0.3333, 0.1173], ["Si", 0.5, 0.6667, 0.1173], ["Si", 0.5, 0.1667, 0.1173], ["Si", 0.6667, 0.5, 0.1173], ["Si", 0.8333, 0.8333, 0.1173], ["Si", 0.6667, 1.0, 0.1173], ["Si", 0.8333, 0.3333, 0.1173], ["Si", 0.0, 0.6667, 0.1173], ["Si", 0.0, 0.1667, 0.1173], ["C", 0.1667, 0.6667, 0.132], ["C", 0.3333, 0.0, 0.132], ["C", 0.1667, 0.1667, 0.132], ["C", 0.3333, 0.5, 0.132], ["C", 0.5, 0.8333, 0.132], ["C", 0.5, 0.3333, 0.132], ["C", 0.6667, 0.6667, 0.132], ["C", 0.8333, 0.0, 0.132], ["C", 0.6667, 0.1667, 0.132], ["C", 0.8333, 0.5, 0.132], ["C", 0.0, 0.8333, 0.132], ["C", 0.0, 0.3333, 0.132], ["Si", 0.1667, 0.6667, 0.1759], ["Si", 0.3333, 0.0, 0.1759], ["Si", 0.1667, 0.1667, 0.1759], ["Si", 0.3333, 0.5, 0.1759], ["Si", 0.5, 0.8333, 0.1759], ["Si", 0.5, 0.3333, 0.1759], ["Si", 0.6667, 0.6667, 0.1759], ["Si", 0.8333, 0.0, 0.1759], ["Si", 0.6667, 0.1667, 0.1759], ["Si", 0.8333, 0.5, 0.1759], ["Si", 0.0, 0.8333, 0.1759], ["Si", 0.0, 0.3333, 0.1759], ["C", 1.0, 0.5, 0.1905], ["C", 0.1667, 0.8333, 0.1905], ["C", 0.0, 0.0, 0.1905], ["C", 0.1667, 0.3333, 0.1905], ["C", 0.3333, 0.6667, 0.1905], ["C", 0.3333, 0.1667, 0.1905], ["C", 0.5, 0.5, 0.1905], ["C", 0.6667, 0.8333, 0.1905], ["C", 0.5, 1.0, 0.1905], ["C", 0.6667, 0.3333, 0.1905], ["C", 0.8333, 0.6667, 0.1905], ["C", 0.8333, 0.1667, 0.1905], ["Si", 1.0, 0.5, 0.2346], ["Si", 0.1667, 0.8333, 0.2346], ["Si", 0.0, 0.0, 0.2346], ["Si", 0.1667, 0.3333, 0.2346], ["Si", 0.3333, 0.6667, 0.2346], ["Si", 0.3333, 0.1667, 0.2346], ["Si", 0.5, 0.5, 0.2346], ["Si", 0.6667, 0.8333, 0.2346], ["Si", 0.5, 1.0, 0.2346], ["Si", 0.6667, 0.3333, 0.2346], ["Si", 0.8333, 0.6667, 0.2346], ["Si", 0.8333, 0.1667, 0.2346], ["C", 0.1667, 0.6667, 0.2492], ["C", 0.3333, 0.0, 0.2492], ["C", 0.1667, 0.1667, 0.2492], ["C", 0.3333, 0.5, 0.2492], ["C", 0.5, 0.8333, 0.2492], ["C", 0.5, 0.3333, 0.2492], ["C", 0.6667, 0.6667, 0.2492], ["C", 0.8333, 0.0, 0.2492], ["C", 0.6667, 0.1667, 0.2492], ["C", 0.8333, 0.5, 0.2492], ["C", 0.0, 0.8333, 0.2492], ["C", 0.0, 0.3333, 0.2492], ["H", 0.1667, 0.6667, 0.2742], ["H", 0.3333, 0.0, 0.2742], ["H", 0.1667, 0.1667, 0.2742], ["H", 0.3333, 0.5, 0.2742], ["H", 0.5, 0.8333, 0.2742], ["H", 0.5, 0.3333, 0.2742], ["H", 0.6667, 0.6667, 0.2742], ["H", 0.8333, 0.0, 0.2742], ["H", 0.6667, 0.1667, 0.2742], ["H", 0.8333, 0.5, 0.2742], ["H", 0.0, 0.8333, 0.2742], ["H", 0.0, 0.3333, 0.2742], ["Ti", 0.0306, 0.6751, 0.703], ["O", 0.9769, 0.164, 0.7287], ["Hf", 0.2175, 0.2967, 0.813], ["O", 0.8681, 0.7507, 0.9024], ["O", 0.0325, 0.1468, 0.7906], ["O", 0.7352, 0.88, 0.9082], ["Hf", 0.1236, 0.823, 0.8317], ["O", 0.3122, 0.6532, 0.9605], ["O", 0.6726, 0.3375, 0.6756], ["O", 0.3092, 0.1916, 0.8353], ["Hf", 0.4062, 0.8399, 0.7117], ["Ti", 0.0358, 0.8187, 0.9335], ["O", 0.0458, 0.6745, 0.9095], ["O", 0.8262, 0.1548, 0.9639], ["Hf", 0.94, 0.26, 0.8708], ["Hf", 0.6235, 0.1681, 0.7088], ["O", 0.1507, 0.8227, 0.6765], ["O", 0.0121, 0.3926, 0.9096], ["O", 0.8263, 0.8558, 0.7401], ["Ti", 0.7794, 0.6851, 0.7563], ["O", 0.6073, 0.5807, 0.7344], ["Hf", 0.8101, 0.4237, 0.815], ["O", 0.8571, 0.3868, 0.8584], ["Hf", 0.2788, 0.9979, 0.759], ["O", 0.9938, 0.4898, 0.9629], ["O", 0.4986, 0.9937, 0.6744], ["Hf", 0.9258, 0.9553, 0.8842], ["O", 0.7505, 0.1469, 0.9058], ["O", 0.1683, 0.4298, 0.7851], ["O", 0.1143, 0.9777, 0.9079], ["Ti", 0.6284, 0.9713, 0.9258], ["O", 0.8691, 0.6142, 0.7302], ["O", 0.1557, 0.3218, 0.9619], ["O", 0.4229, 0.4572, 0.7969], ["O", 0.6014, 0.213, 0.8198], ["O", 0.141, 0.0143, 0.7319], ["O", 0.0966, 0.4629, 0.7308], ["O", 0.4925, 0.2056, 0.8875], ["O", 0.3112, 0.368, 0.7307], ["O", 0.6475, 0.8248, 0.9621], ["Ti", 0.2643, 0.5, 0.7135], ["O", 0.3298, 0.938, 0.8514], ["O", 0.3344, 0.6684, 0.6785], ["O", 0.8325, 0.6503, 0.676], ["O", 0.1801, 0.3539, 0.6777], ["O", 0.7954, 0.1513, 0.6787], ["Hf", 0.5179, 0.3388, 0.925], ["O", 0.8486, 0.0479, 0.8516], ["O", 0.9721, 0.51, 0.7807], ["O", 0.0146, 0.153, 0.9011], ["O", 0.4478, 0.9838, 0.7809], ["O", 0.2674, 0.6239, 0.8868], ["O", 0.0054, 0.5287, 0.6774], ["Hf", 0.9698, 0.2942, 0.764], ["Ti", 0.6658, 0.502, 0.7006], ["O", 0.2436, 0.7046, 0.8187], ["O", 0.5359, 0.5097, 0.9605], ["O", 0.6583, 0.3159, 0.9631], ["Hf", 0.869, 0.9736, 0.8106], ["O", 0.4988, 0.8923, 0.8959], ["O", 0.6165, 0.9609, 0.7234], ["Hf", 0.1694, 0.1822, 0.933], ["O", 0.5796, 0.333, 0.7273], ["Hf", 0.5985, 0.5905, 0.8209], ["Ti", 0.4402, 0.1449, 0.8494], ["O", 0.1897, 0.7587, 0.7338], ["O", 0.9915, 0.0262, 0.6769], ["O", 0.6943, 0.9711, 0.7946], ["O", 0.6728, 0.4859, 0.7833], ["O", 0.7431, 0.4027, 0.9118], ["Hf", 0.3925, 0.7688, 0.8584], ["O", 0.5251, 0.999, 0.9594], ["O", 0.1222, 0.3295, 0.8471], ["O", 0.3649, 0.6632, 0.7396], ["O", 0.3347, 0.3176, 0.9097], ["O", 0.8475, 0.692, 0.961], ["O", 0.3647, 0.2074, 0.7719], ["O", 0.0202, 0.9892, 0.9615], ["Hf", 0.1624, 0.5866, 0.9265], ["O", 0.3441, 0.1867, 0.9602], ["O", 0.1616, 0.8185, 0.9621], ["O", 0.7704, 0.7543, 0.7986], ["Hf", 0.8311, 0.3119, 0.9377], ["O", 0.5266, 0.4993, 0.6758], ["O", 0.4169, 0.0329, 0.7232], ["Hf", 0.8055, 0.9824, 0.7078], ["Hf", 0.689, 0.6947, 0.9332], ["O", 0.6772, 0.4904, 0.8451], ["O", 0.7407, 0.2133, 0.7494], ["Hf", 0.1847, 0.6235, 0.7754], ["O", 0.9519, 0.6348, 0.839], ["O", 0.6156, 0.5366, 0.9022], ["O", 0.1259, 0.8516, 0.7878], ["O", 0.3122, 0.1706, 0.6764], ["O", 0.8476, 0.2558, 0.8037], ["O", 0.9948, 0.9169, 0.8417], ["Hf", 0.822, 0.554, 0.881], ["Hf", 0.1664, 0.172, 0.7064], ["O", 0.5291, 0.7052, 0.843], ["Ti", 0.6382, 0.1017, 0.7879], ["Ti", 0.4891, 0.388, 0.7598], ["O", 0.6826, 0.8344, 0.6755]]}, "definitions": "The barrier for holes is the channel's valence edge less the insulator's, and that for electrons is the insulator's conduction edge less the channel's. By our own rule, the glass's valence edge passes over one filled level for every 20 anions, which in oxides usually puts it 0.2 to 0.7 eV under the highest, and with nitrogen can put it further. Its conduction edge passes over up to as many empty levels that are spread over fewer than ten atoms.", "notes_on_the_results": {"known_limit": "Against 12 measured cases on GaN and SiC, ten of this method's conduction edges were within about 0.8 eV, as often high as low. MgO's was about 3 eV too low, and that of an oxide of Al and Ti 1.5 eV too high. So a change in the barrier for electrons between insulators was no better than predicting none. "}, "run_times": ["r²SCAN and HSE06 on the channel's crystal (8 atoms): 8 s on 16 vCPUs (Intel Xeon).", "melt, quench and vibrations of the glass with PET-MAD, 6 runs (99 atoms): 1,071 to 1,687 s each on 4 vCPUs (AMD EPYC, Intel Xeon).", "r²SCAN relaxation of the glass in the DFT code, 6 runs (99 atoms): 210 to 593 s each on 16 vCPUs (AMD EPYC).", "levels of the glass in the DFT code, once with HSE06 and twice with dielectric-dependent PBE0, 6 runs (99 atoms): 359 to 707 s each on 16 vCPUs (AMD EPYC, Intel Xeon).", "melt and quench of the insulator on the channel with PET-MAD, 10 runs (270 atoms): 765 to 1,961 s each on 16 vCPUs (AMD EPYC, Intel Xeon).", "r²SCAN relaxation of the stack in the DFT code, 10 runs (366 atoms): 201 to 482 s each on 16 vCPUs (AMD EPYC)."]}